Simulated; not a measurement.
{"formula": "BaAgAuSnSe4", "space_group": "C2", "property": "refractive index and optical absorption", "method": {"name": "r²SCAN+rVV10 by independent particles, moved to HSE06's gap, without excitons, local fields, phonons or spin–orbit coupling", "program": "dft", "known_error": "In our tests on 54 crystals with direct gaps over 1.2 eV, it missed the refractive index measured below the gap by 3% on average, while Abbe numbers were about a quarter too high, and absorption near the edge was often only half the measured."}, "notes": ["If p, d or f levels of Au form a band edge, spin–orbit coupling mixes them, which can brighten a weak or forbidden transition, though not one that parity forbids, and can shrink the spread between polarisations.", "The onsets share the error of HSE06's gap. In our tests on 80 compounds of Cu or Ag, HSE06 missed the measured gap by 0.35 eV on average, and was usually too narrow.", "Coordinates of k are in the reciprocal axes of the conventional cell.", "The remaining notes are on the crystal's structure and ground state.", "r²SCAN+rVV10 puts Cu's and Ag's filled d levels too high, so such a compound's gap is typically 0.6 to 1.1 eV too narrow, and can close."], "caution": "Some of these results are doubtful; see the notes after them.", "structure": {"cell": {"a": 10.157, "b": 8.412, "c": 7.007, "beta": 130.7}, "sites": [["Ag", "2a", 0, 0, 0], ["Ba", "2b", 0, 0.3293, 0.5], ["Au", "2a", 0, 0.6582, 0], ["Sn", "2b", 0, 0.8307, 0.5], ["Se", "4c", 0.189, 0.6562, 0.896], ["Se", "4c", 0.1906, 0.0087, 0.4785]], "relaxed_in": "r²SCAN+rVV10", "starting_structure": "a calculated one from the Open Quantum Materials Database"}, "values": {"refractive_index_at_long_wavelengths": 2.72, "electronic_permittivity": 7.4, "refractive_index_at_589_nm": 3.14, "refractive_index_at_589_nm_by_polarisation": {"along b": 2.87, "at 5° from a": 3.24, "nearly perpendicular to the ab plane": 3.29}, "birefringence_at_long_wavelengths": 0.255, "birefringence_at_589_nm": 0.414, "abbe_number": null, "onset_of_direct_absorption_at_1_per_μm_eV": 1.95, "onset_above_band_gap_eV": 0.99, "onset_of_direct_absorption_at_10_per_μm_eV": 2.51, "direct_absorption_at_589_nm_per_μm": 1.7, "efficiency_of_an_ideal_solar_cell_0.5_μm_thick_by_direct_absorption_percent": 13.4}, "ground_state": {"method": "r²SCAN+rVV10", "program": "dft", "energy_above_hull_meV_per_atom": 13, "magnetic_order": "none"}, "notes_on_the_results": {"notes": ["Every transition is moved up by 0.48 eV, which makes the least direct gap 1.04 eV, as in HSE06. The band gap in HSE06 is 0.97 eV, and without phonons nothing is absorbed between the two.", "The transition across r²SCAN+rVV10's least direct gap, at the zone-boundary point k = (0, 1, 0), is weak: its Kane energy 2|p|²/m is 0.06 eV, as a mean over polarisations. The first transition at that point whose mean Kane energy is 1 eV or more lies 1.45 eV higher.", "Direct absorption that is under 1 per μm, but can still matter in a thick piece, begins at the least direct gap of 1.04 eV.", "Some polarisation reaches 1 per μm at 1.79 eV, and at 2.09 eV all of them do, a spread of 0.30 eV. The first polarisation lies at 15° from c and the last along b, 90° apart.", "Up to 8 eV, the mean ε₂, smoothed, has peaks of 3.7 at 2.7 eV, 9.2 at 3.5 eV and 9.2 at 5.6 eV.", "Light of 589 nm lies above the direct gap, so the index there is the real part of a complex one, which we haven't tested and which can change fast with the wavelength. The mean index rises by 0.3468 from 656 to 486 nm, for an Abbe number of 6.2, which doesn't count, since the crystal absorbs at or near those wavelengths.", "Sunlight (AM1.5G) offers 50.2 mA/cm² above the band gap of 0.97 eV, of which a film 500 nm thick on a mirror, with no reflection at its front, absorbs 22.2 by direct transitions. With only the radiative loss of a perfect absorber with that gap, a film's efficiency would be 13.4%."]}, "run_times": {"this_property": ["HSE06 single point with band energies (8 atoms, 4×4×4 k-mesh, bands at 2 k-points): 46 s on 16 vCPUs (AMD EPYC).", "HSE06 single point (8 atoms, 4×4×4 k-mesh): 70 s on 16 vCPUs (AMD EPYC).", "r²SCAN+rVV10 single point with independent-particle optics, 2 runs (8 atoms, 144 k-points): 58 s (1 k-point for the optics, 18 empty bands) and 9.4 min (46 empty bands) on 4 vCPUs (AMD EPYC).", "Together these used 72 vCPU-minutes."]}}